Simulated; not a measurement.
{"formula": "LaGaSe2", "space_group": "Pm", "property": "dielectric response", "method": {"name": "r²SCAN perturbation theory for the field, and r²SCAN+rVV10 finite displacements for the vibrations, at 0 K", "program": "dft", "known_error": "In our tests against measurements, in r²SCAN, electronic permittivities of main-group and closed-shell compounds were typically 4% too high (65 crystals), and static ones from 20 to 40 were 16% off (20, mostly measured at room temperature)."}, "notes": ["In our tests on crystals that have gaps under 1.5 eV and no Pb or Bi, the electronic permittivity was up to 40% off.", "The indices and the reflectance, at normal incidence, hold well below the gap and above the vibrations, and the polarisability is by Clausius and Mossotti's relation. A single permittivity is a mean over directions, and the single index and the reflectance follow from the mean electronic permittivity. The principal indices are listed lowest first, and the birefringence is their spread.", "Tensors have x along a and y in the plane of a and b, and a Born tensor is that of the atom at its site's listed position, with a row for each direction of the field. An element's sites are numbered in the structure's order.", "The listed frequencies are harmonic, at Γ and transverse, with each degenerate set given once. Stability away from Γ wasn't calculated.", "The static permittivity is for a cell that keeps its shape, so it leaves out any part from a piezoelectric strain."], "caution": "Some of these results are doubtful; see the notes after them.", "values": {"static_permittivity": 20.9, "electronic_permittivity": 11.7, "ionic_permittivity": 9.25, "refractive_index": 3.42, "principal_refractive_indices": [3.26, 3.3, 3.677], "birefringence": 0.417, "reflectance_below_the_gap": 0.3, "electronic_polarisability_Å3_per_formula_unit": 18.3, "static_permittivity_tensor": [[18.0, 0, -0.1], [0, 27.0, 0], [-0.1, 0, 17.8]], "electronic_permittivity_tensor": [[10.8, 0, -0.1], [0, 13.5, 0], [-0.1, 0, 10.7]], "born_charges_e": [{"site": "La", "mean": 3.72, "tensor": [[3.57, 0, 0.24], [0, 3.95, 0], [0.3, 0, 3.64]]}, {"site": "Ga", "mean": 2.08, "tensor": [[1.97, 0, -0.52], [0, 2.38, 0], [-0.35, 0, 1.89]]}, {"site": "Se1", "mean": -3.15, "tensor": [[-2.94, 0, 0.09], [0, -3.69, 0], [-0.14, 0, -2.82]]}, {"site": "Se2", "mean": -2.64, "tensor": [[-2.6, 0, 0.2], [0, -2.63, 0], [0.19, 0, -2.7]]}], "infrared_active_frequencies_cm-1": [81, 95, 135, 136, 148, 151, 161, 161, 225], "permittivity_that_each_adds": [0.18, 0.92, 3.26, 1.02, 0.06, 1.47, 1.75, 0.31, 0.29], "other_optical_frequencies_cm-1": [], "highest_polar_longitudinal_frequency_cm-1": 239}, "structure": {"cell": {"a": 4.212, "b": 4.24, "c": 5.866, "beta": 110.11}, "sites": [["La", "1a", 0, 0, 0], ["Ga", "1b", 0.3267, 0.5, 0.4151], ["Se", "1a", 0.7149, 0, 0.4231], ["Se", "1b", 0.4369, 0.5, 0.8574]], "relaxed_in": "r²SCAN+rVV10", "starting_structure": "a calculated one from the Alexandria database"}, "ground_state": {"method": "r²SCAN+rVV10", "program": "dft", "energy_above_hull_meV_per_atom": 28, "magnetic_order": "none"}, "notes_on_the_results": {"notes": ["The least direct gap is only 1.46 eV in r²SCAN+rVV10, whose gaps are usually too narrow, so the electronic permittivity and the figures that grow with it may be too large. In our tests r²SCAN's ε∞ was 7% above measurement in GaAs, but 29% in Cu₂O, whose band edge has d states.", "Of the 9.25 that the ions add to the mean permittivity, 3.26 comes from the vibration at 135 cm⁻¹ (kinetic energy 55% Ga and 43% Se), 1.75 from that at 161 cm⁻¹ (55% Se, 30% La and 15% Ga) and 1.47 from that at 151 cm⁻¹ (71% Se and 25% La). The lowest vibration that adds 0.1 or more is at 81 cm⁻¹ (58% Ga, 22% La and 20% Se), and adds 0.18. The polar vibrations' mean frequency, weighted by what each adds and taken over inverse squares, is 134 cm⁻¹.", "The lowest optical vibration's kinetic energy is 58% Ga, 22% La and 20% Se, and the highest one's 59% Ga and 38% Se.", "The remaining notes are on the crystal's structure and ground state.", "At its size, the gap in r²SCAN+rVV10 is typically 20 to 40% too narrow, by our tests, and can be under half the real one."]}, "run_times": {"this_property": ["r²SCAN+rVV10 finite-difference Γ-point phonons with their ground state (4 atoms, 216 k-points): 2.0 min on 4 vCPUs (Intel Xeon).", "r²SCAN DFPT permittivity and Born charges with their ground state (4 atoms, 216 k-points, further k-points of its own for the field's response): 49 s on 4 vCPUs (AMD EPYC 9R45).", "Together these used 11 vCPU-minutes."]}}